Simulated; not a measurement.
{"title": "H* + H* → H₂(g), at the two atoms of one dimer (Si–H and Si–H) on H-covered Si₀.₅Ge₀.₅(001)-2×1", "sort": "recombinative desorption", "process": "epitaxy on Si₀.₅Ge₀.₅ from the vapour, or its doping, pretreatment or contamination", "equation": "H* + H* → H₂(g)", "surface": "H-covered Si₀.₅Ge₀.₅(001)-2×1: rows of dimers, eight to a cell. Each dangling bond bears H. The site is the two atoms of one dimer (Si and Si), which each bear H. In the equation, * marks a group on the surface.", "series": [{"series": "recombinative desorption, as the crystal changes (reaction: H* + H* → H₂(g); face: (001)-2×1; cover of the other sites: H; site: the two atoms of one dimer)", "what_changes": "the crystal", "here": "Si₀.₅Ge₀.₅, at the two atoms of one dimer (Si–H and Si–H)"}, {"series": "recombinative desorption, as the strain changes (reaction: H* + H* → H₂(g); crystal: Si₀.₅Ge₀.₅; face: (001)-2×1; cover of the other sites: H; at the two atoms of one dimer (Si–H and Si–H))", "what_changes": "the strain", "here": "none"}, {"series": "recombinative desorption, as the cover of the other sites changes (reaction: H* + H* → H₂(g); crystal: Si₀.₅Ge₀.₅; face: (001)-2×1; at the two atoms of one dimer (Si–H and Si–H))", "what_changes": "the cover of the other sites", "here": "H"}, {"series": "recombinative desorption, as the reaction changes (crystal: Si₀.₅Ge₀.₅; face: (001)-2×1; cover of the other sites: H; site: the two atoms of one dimer)", "what_changes": "the reaction", "here": "H* + H* → H₂(g), at the two atoms of one dimer (Si–H and Si–H)"}, {"series": "recombinative desorption, as the site changes (reaction: H* + H* → H₂(g); crystal: Si₀.₅Ge₀.₅; face: (001)-2×1; cover of the other sites: H)", "what_changes": "the site", "here": "at the two atoms of one dimer (Si–H and Si–H)"}], "method": {"slab": "The slab has 7 atomic layers, and was built at the weighted mean of the r²SCAN+rVV10 lattice constants of Si and Ge. Its atoms are in one fixed random arrangement, apart from the site's, and other arrangements would give other values. Its lowest two layers are held, as is the underside's ending of H. The top's reconstruction and cover were chosen, and weren't tested against others. For this record DFT relaxed all but the 64 held atoms of the slab's 160 (Ge₅₅Si₅₇H₄₈), in a periodic cell of 15.69 by 15.69 Å at 90° (2.46 nm²) that is 25 Å high.", "dft": "Plane-wave PAW DFT in our DFT code, with a cutoff of 510 eV (around which the plane waves fade out), the single k-point (0.25, 0.25), Gaussian smearing of 0.02 eV and a dipole correction. Each gas is one molecule in a box, at the same cutoff. Structures were converged on r²SCAN+rVV10's own forces, to 0.03 eV/Å unless a doubt says otherwise, by our optimiser, in which a learned potential only chooses the next point. Each energy is then a single point with a search for lower electronic states, magnetic ones included. The values in HSE06-D3(BJ), rev-vdW-DF2, RPBE and ωB97M-V are such single points on r²SCAN+rVV10's structures, and not those methods' own minima or saddles. RPBE has no dispersion term, so can put a state that dispersion binds, as it does a large adsorbed molecule, far too high. The values on a finer k-mesh are single points on the same structures. VASP 6.6.1 repeated r²SCAN+rVV10's single points, with its own PAW datasets and a cutoff of 600 eV.", "search": "Paths were searched with the potential PET-MAD (PET-MAD-S 1.6, learned from r²SCAN without spin), with D3(BJ) added. From 3 choices of reacting atoms it relaxed 95 poses with the bonds half made, tried to climb from 3 of them to saddles, and drove the bonds from 10 other starts, and found 13 paths, repeats included. 3 of the lowest paths were then tried in DFT. The record gives one that runs downhill from the gas if there is one, and otherwise the lowest, preferring those without side reactions. Each saddle has a negative curvature in DFT, and was followed down on both sides. A lower path, or another reaction altogether, may exist.", "clusters": "A value “on a cluster” is the slab's in ωB97M-V, plus the named method's less ωB97M-V's on H14Ge4Si5, which is cut from each structure around the reacting atoms, with H on its 12 cut bonds. A gas is its own cluster. Those runs are our DFT code's, all-electron and scalar-relativistic, with the functionals in x2c-TZVPPall with added diffuse functions, and with no counterpoise correction. CCSD(T) is on restricted Hartree–Fock orbitals, with a frozen core and frozen natural orbitals, in x2c-TZVPPall, and MP2 adds the step to x2c-QZVPPall with diffuse functions, without extrapolating. Whatever the cluster leaves out, such as most of a molecule's binding by dispersion, stays the hybrid's. As a test of the cut, the change from r²SCAN+rVV10 to ωB97M-V in the barrier differs by 0.04 eV between cluster and slab, or 1% of that value.", "zero_point_terms": "They are harmonic, from the vibrations of 8 atoms at and around the reacting bonds, with all the others held. Each is for r²SCAN+rVV10's own states, and needn't suit a method whose value is between others."}, "known_errors": ["This sort of step missed our check against measurements. Against 6 measured barriers to the desorption of H₂ from Si, Ge and diamond, and of HCl and HBr from Ge, with zero-point terms added and the lowest of our mechanisms for each, r²SCAN+rVV10 was off by 0.33 eV on average (15% of their mean size), and too high in 4. On the same structures the error was 0.34 eV (15%) in HSE06-D3(BJ), 0.43 eV (19%) in rev-vdW-DF2, 0.49 eV (21%) in RPBE. Of 8 differences over 0.3 eV between those cases, r²SCAN+rVV10 had the right sign in 8, and was off by 0.63 eV (39%) on average. Most of the references rest on desorption peaks with an assumed prefactor, and are uncertain by about 15%. The largest misses, on diamond, are each for one mechanism. ", "In 94 random steps of this kind, a second search with two to four times the tries found a path more than 0.1 eV lower, or one with no barrier, in 6, where barriers averaged 1.0 eV. Six slower ones hadn't ended, and neither search can find a mechanism that wasn't among its routes.", "On our structures, mostly of non-metals, VASP's single points repeated 133 of r²SCAN+rVV10's barriers to 0.008 eV on average (1% of their mean size), and 159 reaction energies to 0.012 eV (1%). A finer k-mesh moved such values by under 0.01 eV on average (under 1%), and by 0.17 eV at most.", "Energies are electronic ones, extrapolated to no smearing, with no zero-point, thermal or entropy terms and no spin–orbit coupling. They hold for this slab and coverage, and the slab's size wasn't varied for this case."], "reacting_bonds": {"site_and_mechanism": "the two groups join and leave", "bonds_to_form": ["H159–H160"], "bonds_to_break": ["Si11–H159", "Si12–H160"], "pairs_that_the_search_drew_together": ["Si12–H159"]}, "outcome": "One saddle was found on the path.", "values": [{"quantity": "barrier", "definition": "The energy of the saddle less that of the surface before the step.", "eV": {"r²SCAN+rVV10": 2.66, "CCSD(T) on a cluster": 2.91, "HSE06-D3(BJ)": 2.62, "rev-vdW-DF2": 2.47, "RPBE": 2.49, "ωB97M-V": 2.91, "r²SCAN+rVV10 on a finer k-mesh": 2.66, "r²SCAN+rVV10 in VASP": 2.67}, "agreement": "The slab's 4 methods with dispersion span 0.44 eV, or 17% of r²SCAN+rVV10's value.", "zero_point_term_to_add_eV": {"r²SCAN+rVV10": -0.1}}, {"quantity": "reverse barrier", "definition": "The energy of the saddle less that of the path's end.", "eV": {"r²SCAN+rVV10": 0.54, "CCSD(T) on a cluster": 0.74, "HSE06-D3(BJ)": 0.57, "rev-vdW-DF2": 0.66, "RPBE": 0.73, "ωB97M-V": 0.64, "r²SCAN+rVV10 on a finer k-mesh": 0.54, "r²SCAN+rVV10 in VASP": 0.53}, "agreement": "The slab's 4 methods with dispersion span 0.12 eV, or 22% of r²SCAN+rVV10's value.", "zero_point_term_to_add_eV": {"r²SCAN+rVV10": 0.01}}, {"quantity": "reaction energy", "definition": "The energy of the products apart less that of the surface before the step. It's negative where the step releases energy. The surface after is the lowest of 3 relaxed forms.", "eV": {"r²SCAN+rVV10": 2.16, "CCSD(T) on a cluster": 2.22, "HSE06-D3(BJ)": 2.13, "rev-vdW-DF2": 1.86, "RPBE": 1.75, "ωB97M-V": 2.35, "r²SCAN+rVV10 on a finer k-mesh": 2.16, "r²SCAN+rVV10 in VASP": 2.18}, "agreement": "The slab's 4 methods with dispersion agree on the sign, and span 0.49 eV, or 23% of r²SCAN+rVV10's value. RPBE, without dispersion, has the same sign as r²SCAN+rVV10.", "zero_point_term_to_add_eV": {"r²SCAN+rVV10": -0.16}}, {"quantity": "reaction energy before anything leaves", "definition": "The energy of the path's end less that of the surface before the step.", "eV": {"r²SCAN+rVV10": 2.12, "CCSD(T) on a cluster": 2.17, "HSE06-D3(BJ)": 2.06, "rev-vdW-DF2": 1.81, "RPBE": 1.76, "ωB97M-V": 2.27, "r²SCAN+rVV10 on a finer k-mesh": 2.12, "r²SCAN+rVV10 in VASP": 2.14}, "agreement": "The slab's 4 methods with dispersion agree on the sign, and span 0.46 eV, or 22% of r²SCAN+rVV10's value. RPBE, without dispersion, has the same sign as r²SCAN+rVV10.", "zero_point_term_to_add_eV": {"r²SCAN+rVV10": -0.11}}, {"quantity": "desorption energy of what leaves", "definition": "The energy of the products apart less that of the path's end. It includes the surface's relaxation afterwards, and no barrier to it was searched for.", "eV": {"r²SCAN+rVV10": 0.04, "CCSD(T) on a cluster": 0.05, "HSE06-D3(BJ)": 0.07, "rev-vdW-DF2": 0.06, "RPBE": -0.01, "ωB97M-V": 0.07, "r²SCAN+rVV10 on a finer k-mesh": 0.04, "r²SCAN+rVV10 in VASP": 0.04}, "agreement": "The slab's 4 methods with dispersion agree on the sign, and span 0.03 eV.", "zero_point_term_to_add_eV": {"r²SCAN+rVV10": -0.04}}], "rate_constants": {"about": "log₁₀ of rates in s⁻¹ over one saddle at one site, by harmonic transition-state theory. Each takes its method's energies, and r²SCAN+rVV10's quantum vibrations of the atoms that the zero-point terms cover, with those under 50 cm⁻¹ raised to that. The spread is that of the methods with dispersion. It isn't the whole error, since tunnelling, other paths, anharmonic motion and the other atoms' entropy are left out. None is given where a barrier is too low for the theory, or from a molecule that the method binds by under 3kT. They haven't been checked against measurements, and aren't rates of growth or etching.", "tables": [{"of": "From the surface before the step over the saddle.", "rates": [{"celsius": 400, "log10_per_second": {"r²SCAN+rVV10": -6.0, "CCSD(T) on a cluster": -7.9, "HSE06-D3(BJ)": -5.7, "rev-vdW-DF2": -4.5, "RPBE": -4.7, "ωB97M-V": -7.9}, "spread_in_decades": 3.4}, {"celsius": 600, "log10_per_second": {"r²SCAN+rVV10": -1.5, "CCSD(T) on a cluster": -3.0, "HSE06-D3(BJ)": -1.3, "rev-vdW-DF2": -0.4, "RPBE": -0.5, "ωB97M-V": -3.0}, "spread_in_decades": 2.6}, {"celsius": 800, "log10_per_second": {"r²SCAN+rVV10": 1.3, "CCSD(T) on a cluster": 0.1, "HSE06-D3(BJ)": 1.5, "rev-vdW-DF2": 2.2, "RPBE": 2.1, "ωB97M-V": 0.1}, "spread_in_decades": 2.1}, {"celsius": 1000, "log10_per_second": {"r²SCAN+rVV10": 3.2, "CCSD(T) on a cluster": 2.2, "HSE06-D3(BJ)": 3.4, "rev-vdW-DF2": 4.0, "RPBE": 3.9, "ωB97M-V": 2.2}, "spread_in_decades": 1.8}]}]}, "states": {"about": "All of these are r²SCAN+rVV10's, unless a key names another method. An atom's number is its place in the cell, and a bonded neighbour is any atom within about 1.3 times the sum of the covalent radii, which at a saddle can be a mere contact. Energies count from the surface before the step, with any arriving gas far away. An imaginary wavenumber is from DFT's curvature along a direction that the optimiser's model gave, so its size is a lower limit. Stiff vibrations are the harmonic ones above 1300 cm⁻¹, of the atoms around the reacting bonds alone. Bader's charges are left out where their basins were doubtful, and on a slab with covalent bonds between like atoms, where their signs can mislead. Löwdin's are on another scale, and are too positive by the electrons that their orbitals miss, as their mean shows. A slab's gap and edges are those of the whole thin slab at its k-points, surface states and underside included, so they aren't the material's own. Those points omit Γ, so they can overstate even the slab's gap, and serve only to compare states. Where a molecule has no bound empty level, its LUMO is a state of its box. The dipole is the whole cell's, and is positive where its positive end is on top.", "in_order": [{"state": "the surface before the step", "is": "a minimum", "energy_eV": 0.0, "lengths_Å": {"H159–H160": 3.46, "Si11–H159": 1.49, "Si12–H160": 1.49, "Si12–H159": 3.24}, "stiff_vibrations_per_cm": [2154, 2161], "bonded_neighbours_Å": {"Si11": "H159 1.49, Si27 2.36, Si12 2.40, Ge23 2.41", "Si12": "H160 1.49, Ge24 2.39, Ge28 2.39, Si11 2.40", "H159": "Si11 1.49", "H160": "Si12 1.49"}, "loewdin_charges_e": {"Si11": 0.17, "Si12": 0.2, "H159": -0.04, "H160": -0.05, "mean of all atoms": 0.03}, "gap_eV": {"r²SCAN+rVV10": 1.9, "HSE06-D3(BJ)": 2.32}, "band_edges_from_the_vacuum_eV": {"r²SCAN+rVV10": {"highest_filled": -5.2, "lowest_empty": -3.29}, "HSE06-D3(BJ)": {"highest_filled": -5.41, "lowest_empty": -3.09}}, "dipole_e_Å": 0.21}, {"state": "the path's start", "is": "a minimum", "energy_eV": 0.0, "lengths_Å": {"H159–H160": 3.46, "Si11–H159": 1.49, "Si12–H160": 1.49, "Si12–H159": 3.25}}, {"state": "the saddle", "is": "a saddle", "energy_eV": 2.66, "lengths_Å": {"H159–H160": 0.96, "Si11–H159": 2.11, "Si12–H160": 1.69, "Si12–H159": 1.74}, "angles_deg": {"Si11–H159–H160": 148, "Si12–H160–H159": 77}, "imaginary_wavenumber_per_cm": 832, "stiff_vibrations_per_cm": [1428, 1891], "bonded_neighbours_Å": {"Si11": "Si27 2.39, Si12 2.41, Ge23 2.44", "Si12": "H160 1.69, H159 1.74, Ge24 2.38, Ge28 2.39, Si11 2.41", "H159": "H160 0.96, Si12 1.74", "H160": "H159 0.96, Si12 1.69"}, "loewdin_charges_e": {"Si11": -0.2, "Si12": 0.29, "H159": 0.15, "H160": 0.05, "mean of all atoms": 0.03}, "gap_eV": {"r²SCAN+rVV10": 1.71, "HSE06-D3(BJ)": 2.1}, "dipole_e_Å": 0.22}, {"state": "the path's end", "is": "a minimum", "energy_eV": 2.12, "lengths_Å": {"H159–H160": 0.74, "Si11–H159": 4.2, "Si12–H160": 3.37, "Si12–H159": 3.25}, "stiff_vibrations_per_cm": [4391], "bonded_neighbours_Å": {"Si11": "Si12 2.30, Si27 2.39, Ge23 2.44", "Si12": "Si11 2.30, Ge24 2.36, Ge28 2.37", "H159": "H160 0.74", "H160": "H159 0.74"}, "loewdin_charges_e": {"Si11": -0.13, "Si12": 0.26, "H159": 0.04, "H160": 0.04, "mean of all atoms": 0.03}, "gap_eV": {"r²SCAN+rVV10": 1.26, "HSE06-D3(BJ)": 1.64}, "dipole_e_Å": 0.15}, {"state": "the surface after the step", "is": "a minimum", "bonded_neighbours_Å": {"Si11": "Si12 2.30, Si27 2.38, Ge23 2.43", "Si12": "Si11 2.30, Ge24 2.36, Ge28 2.37"}, "loewdin_charges_e": {"Si11": -0.12, "Si12": 0.25, "mean of all atoms": 0.03}, "gap_eV": {"r²SCAN+rVV10": 1.22, "HSE06-D3(BJ)": 1.59}, "band_edges_from_the_vacuum_eV": {"r²SCAN+rVV10": {"highest_filled": -5.06, "lowest_empty": -3.84}, "HSE06-D3(BJ)": {"highest_filled": -5.23, "lowest_empty": -3.64}}, "dipole_e_Å": 0.14}, {"state": "the leaving gas", "is": "a molecule of H₂", "lengths_Å": {"H159–H160": 0.74}, "stiff_vibrations_per_cm": [4431], "bonded_neighbours_Å": {"H159": "H160 0.74", "H160": "H159 0.74"}, "loewdin_charges_e": {"H159": 0.04, "H160": 0.04, "mean of all atoms": 0.04}, "homo_lumo_gap_eV": {"r²SCAN+rVV10": 10.91, "HSE06-D3(BJ)": 11.49}}]}, "structures": {"about": "Positions in Å of the reacting groups and the atoms that hold them, with the vacuum along +z. The slab is periodic in its plane, so two bonded atoms may be printed a cell apart. The minima and saddles are r²SCAN+rVV10's.", "the path's start": "Si11 8.63 7.92 15.17; Si12 11.04 7.87 15.17; Ge23 7.98 5.92 14.01; Ge24 11.68 5.89 13.99; Si27 8.02 9.83 13.92; Ge28 11.68 9.79 13.87; H159 8.11 7.97 16.57; H160 11.57 7.95 16.56", "the saddle": "Si11 8.50 7.93 15.41; Si12 10.84 7.87 14.85; Ge23 7.98 5.98 14.05; Ge24 11.69 5.82 13.96; Si27 8.03 9.77 13.96; Ge28 11.68 9.86 13.84; H159 10.31 7.98 16.50; H160 11.26 7.97 16.48", "the path's end": "Si11 8.50 7.93 15.40; Si12 10.70 7.86 14.71; Ge23 7.98 5.97 14.06; Ge24 11.70 5.84 14.01; Si27 8.03 9.78 13.96; Ge28 11.69 9.84 13.86; H159 12.02 8.20 17.66; H160 12.72 8.19 17.39"}, "run_times": ["relaxations with the learned potential PET-MAD and D3(BJ) (160 atoms): 29 s on 8 vCPUs (AMD EPYC).", "search for the step's paths with the learned potential PET-MAD and D3(BJ) (160 atoms): 878 s on 16 vCPUs (AMD EPYC).", "r²SCAN+rVV10 relaxation in our DFT code, with the learned potential PET-MAD choosing the steps, 4 runs (158 to 160 atoms): 82 to 125 s each on 16 vCPUs (AMD EPYC).", "r²SCAN+rVV10 single point in our DFT code, with a search for lower electronic states, 8 runs (158 to 160 atoms): 209 to 594 s each on 16 vCPUs (AMD EPYC, Intel Xeon).", "r²SCAN+rVV10 search for saddles and their ends in our DFT code, with the learned potential PET-MAD choosing the steps (160 atoms): 3,391 s on 16 vCPUs (AMD EPYC).", "r²SCAN+rVV10 relaxation of a molecule in our DFT code, with the learned potential PET-MAD choosing the steps (2 atoms): 13 s on 8 vCPUs (AMD EPYC).", "r²SCAN+rVV10 single point of a molecule in our DFT code, with a search for lower electronic states, 2 runs (2 atoms): 30 to 46 s each on 8 vCPUs (Intel Xeon).", "rev-vdW-DF2 single point of a molecule in our DFT code, with a search for lower electronic states (2 atoms): 15 s on 8 vCPUs (Intel Xeon).", "RPBE single point of a molecule in our DFT code, with a search for lower electronic states (2 atoms): 18 s on 8 vCPUs (Intel Xeon).", "HSE06-D3(BJ) single point of a molecule in our DFT code, with a search for lower electronic states (2 atoms): 13 s on 8 vCPUs (Intel Xeon).", "ωB97M-V single point of a molecule in our DFT code, with a search for lower electronic states (2 atoms): 48 s on 8 vCPUs (Intel Xeon).", "rev-vdW-DF2 single point in our DFT code, with a search for lower electronic states (160 atoms): 145 s on 16 vCPUs (AMD EPYC).", "RPBE single point in our DFT code, with a search for lower electronic states (160 atoms): 117 s on 16 vCPUs (Intel Xeon).", "HSE06-D3(BJ) single point in our DFT code, with a search for lower electronic states (160 atoms): 33 s on one H200.", "ωB97M-V single point in our DFT code, with a search for lower electronic states (160 atoms): 92 s on one H200.", "r²SCAN+rVV10 single point in our DFT code, with a search for lower electronic states (160 atoms): 350 s on 60 vCPUs (Intel Xeon).", "rev-vdW-DF2 single points on 3 structures in our DFT code, with a search for lower electronic states (160 atoms): 419 s on 16 vCPUs (AMD EPYC).", "RPBE single points on 3 structures in our DFT code, with a search for lower electronic states (160 atoms): 369 s on 16 vCPUs (AMD EPYC).", "HSE06-D3(BJ) single points on 3 structures in our DFT code, with a search for lower electronic states (160 atoms): 105 s on one H200.", "ωB97M-V single points on 3 structures in our DFT code, with a search for lower electronic states (160 atoms): 241 s on one H200.", "r²SCAN+rVV10 single points on 3 structures in our DFT code, with a search for lower electronic states (160 atoms): 1,161 s on 60 vCPUs (Intel Xeon).", "r²SCAN+rVV10 force constants by finite differences in our DFT code, 4 runs (158 to 160 atoms): 939 to 1,466 s each on 16 vCPUs (AMD EPYC).", "r²SCAN+rVV10 force constants by finite differences in our DFT code (2 atoms): 59 s on 8 vCPUs (Intel Xeon).", "single points of a molecule or a capped cluster in HSE06-D3(BJ), ωB97M-V, r²SCAN+rVV10, in a triple-zeta basis, in our DFT code, 5 runs (2 to 23 atoms): 4 to 58 s each on 8 vCPUs (Intel Xeon).", "CCSD(T) of a molecule or a capped cluster in a triple-zeta basis, with MP2 in a quadruple-zeta one, in our DFT code, 4 runs (21 to 23 atoms): 183 to 365 s each on 32 vCPUs (AMD EPYC, Intel Xeon).", "CCSD(T) of a molecule or a capped cluster in a triple-zeta basis, with MP2 in a quadruple-zeta one, in our DFT code (2 atoms): 4 s on 8 vCPUs (Intel Xeon)."]}